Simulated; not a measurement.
{"formula": "GeSe", "space_group": "Pnma", "property": "point defect", "of": {"defect": "Li on Ge's site"}, "method": {"name": "r²SCAN+rVV10 supercell at one k-point, searched from several starting structures in PBEsol, corrected for its size, and set against HSE06's band edges, with the energies of the states that are stable or nearly so from a larger supercell of 96 atoms", "program": "VASP 6.6.1, with our DFT code for the band edges and the permittivity, and pydefect 0.10.1 for the correction", "known_error": "Twenty-four acceptors' levels were 0.26 eV from measured ones on average, and mostly too deep; formation energies were 0.5 eV off for Schottky and Frenkel pairs, nearly all in halides, and a like calculation of neutral oxygen vacancies was 0.8 eV off; those tests had no larger supercell, with which 21 acceptors' error fell from 0.22 to 0.16 eV."}, "notes": ["Charges from +1 to −1 were calculated, in a supercell of 48 atoms whose images lie 9.9 Å apart. There, at one mean-value k-point, away from Γ, VASP relaxed nine defect structures with PBEsol, and then, with r²SCAN+rVV10, the best at each charge that the defect held. A relaxation stops, often at its first step in the second functional, once it is predicted to gain under 4 meV more in the first or 8 meV in the second, and that gain is counted. One that runs out of steps may have up to 50 meV left. The size correction (after Kumagai and Oba) uses a static permittivity of 17 to 22 by axis.", "Only the nearest neighbours are listed, so longer bonds may be left out.", "The remaining notes are on the crystal's structure and ground state.", "A real form can lie above another if it is made at high pressure or temperature. DFT can also misrank two forms, as r²SCAN puts rutile above anatase, and hcp Co above bcc."], "caution": "The crystal's structure or ground state is in some doubt; see the notes after the results.", "structure": {"cell": {"a": 10.957, "b": 3.798, "c": 4.547}, "sites": [["Ge", "4c", 0.1242, 0.25, 0.1164], ["Se", "4c", 0.3518, 0.25, 0.9896]], "relaxed_in": "r²SCAN+rVV10", "starting_structure": "a measured one from the Crystallography Open Database"}, "values": {"host_band_gap_eV": 1.36, "stable_charges": [0, -1], "transition_levels": [{"charges": "0/-1", "above_valence_band_eV": 0.04, "below_conduction_band_eV": 1.31, "kind": "shallow acceptor"}], "formation_energy_with_fermi_level_at_valence_band_top_eV": {"0": 0.9, "-1": 0.95}, "formation_energy_with_fermi_level_in_mid_gap_eV": 0.27, "growth_for_these_energies": {"favours_the_defect": "most", "chemical_potentials_from_elements_at_0_K_eV": {"Li": -2.03, "Ge": 0.0}, "in_equilibrium_with": ["the phases into which the crystal would decompose, in its place", "solid LiGeSe₂"]}}, "ground_state": {"method": "r²SCAN+rVV10", "program": "our DFT code", "energy_above_hull_meV_per_atom": 29, "magnetic_order": "none"}, "notes_on_the_results": {"notes": ["Aligned by the mean electrostatic potential, HSE06's valence-band top lies 0.13 eV below r²SCAN+rVV10's, and its conduction-band bottom 0.20 eV above r²SCAN+rVV10's, whose gap is 1.02 eV with the supercell's settings. Unless it is said below, a deep level stays put while those edges move, so its depth changes by that edge's shift.", "With r²SCAN+rVV10, VASP also relaxed the states that are stable or nearly so in a larger supercell, of 96 atoms whose images lie 14.2 Å apart, and corrected them likewise. That changed their energies by +0.04 eV at −1. The results include those changes, while the structures and any other state's energy are the first cell's. Counting from the valence-band top, the first cell alone gave (0/−1) shallow, about 0.045 eV from the valence-band top by a hydrogen-like model.", "The level (0/−1) is shallow: no deeper state of its hole was found by a search that began in PBEsol, and a hydrogen-like model with a calculated band mass of 1.2 free-electron masses binds it by roughly 0.045 eV.", "At a charge of −1, it has 3 Se at 2.53 Å, where Ge had 3 Se at 2.56 Å.", "These energies put the crystal 13 meV per atom above its competing phases of other formulas, which is within the functional's error, so it is taken as level with them, which narrows the chemical potentials' range or fixes them.", "With the Fermi level less than 0.41 eV below the conduction-band bottom its energy is below zero, so it would form until it had pushed the Fermi level back.", "The remaining notes are on the crystal's structure and ground state.", "The crystal lies 29 meV per atom above another structure of this formula, one from Alexandria in space group R-3m.", "At its size, the gap in r²SCAN+rVV10 is typically 20 to 40% too narrow, by our tests, and can be under half the real one."]}, "run_times": {"this_property": ["Our DFT code, r²SCAN single point, 2 runs (8 atoms): 8 s (60 k-points) and 13 s (210 k-points) on 4 vCPUs (AMD EPYC).", "Our DFT code, r²SCAN single point with band energies, 3 runs (8 atoms): from 5 s (120 k-points, bands at 4 k-points) to 14 s (60 k-points, bands at 84 k-points) on 4 vCPUs (AMD EPYC), summing to 28 s.", "Our DFT code, HSE06 single point with band energies (8 atoms, 108 k-points, bands at 6 k-points): 1.9 min on 16 vCPUs (AMD EPYC).", "Our DFT code, r²SCAN DFPT Γ-point phonons, permittivity and Born charges with their ground state (8 atoms, 120 k-points, 576-point k-mesh for the density and further k-points of its own for the field's response): 93 s on 16 vCPUs (AMD EPYC).", "pydefect, finite-size charge corrections, 9 runs: 2 to 3 s each on 4 vCPUs (AMD EPYC), summing to 20 s.", "Its runs, timed or not, include those on the perfect crystal, and any on an element, but not those behind its hull of competing phases."]}}